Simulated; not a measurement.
{"formula": "Ba4AgAuO6", "space_group": "Cmcm", "property": "doping limits", "method": {"name": "r²SCAN supercells of the charged native defects, at one k-point, corrected for their size, and set against HSE06's band edges", "program": "VASP 6.6.1, with our DFT code for the band edges and the permittivity, and pydefect 0.10.1 for the correction", "known_error": "Where two crystals' limits differed by 0.75 eV or more, the one with the lower value had reached the higher measured carrier density in 26 of 26 p-type pairs, mostly against three oxides, and 36 of 47 n-type ones, and in wide gaps the limits can be too hopeful by 0.7 eV or more."}, "notes": ["The limits are from vacancies of Ag, Ba, Au and O; interstitial Ag, Ba, Au and O; the antisites O on Ag, O on Ba, O on Au, Ag on O, Ba on O, Ba on Ag, Au on O, Au on Ag, Au on Ba, Ag on Ba, Ag on Au and Ba on Au. Net charges are in brackets, with any spin. With its electrons paired, each is taken at its usual charges, or, if it has none, at growing charges of both signs, up to one that is too great for it, and beyond 4 only as far as its ions' full charges lead. Unpaired electrons are tried where one of those states has a level for them. A listed state needn't be the defect's stable one anywhere in the gap, and at a high charge may include carriers that the host traps beside it. The supercell has 72 atoms, and its images lie 10.9 Å apart. There, at one mean-value k-point, away from Γ, VASP relaxed 152 defect structures with PBEsol, and then, with r²SCAN, each defect's best at each charge that it held. A relaxation stops, often at its first step in the second functional, once it is predicted to gain under 4 meV more in the first or 8 meV in the second, and that gain is counted. One that runs out of steps may have up to 50 meV left. The size correction (after Kumagai and Oba) uses a static permittivity of 12 to 20 by axis.", "A limit is the Fermi level at which the first of these native defects costs nothing, and says nothing of whether a dopant dissolves or is shallow.", "The remaining notes are on the crystal's structure and ground state.", "r²SCAN puts Cu's and Ag's filled d levels too high, so such a compound's gap is typically 0.8 to 1.5 eV too narrow, and can close."], "values": {"host_band_gap_eV": 3.06, "p_type_limit_above_valence_band_eV": -0.24, "n_type_limit_below_conduction_band_eV": 0.91, "growth_for_these_limits": "the best for each doping"}, "structure": {"cell": {"a": 13.258, "b": 5.807, "c": 11.431}, "sites": [["Ag", "4c", 0, 0.4052, 0.25], ["Ba", "8e", 0.3536, 0, 0], ["Ba", "8g", 0.1457, 0.9338, 0.25], ["Au", "4a", 0, 0, 0], ["O", "8e", 0.1538, 0, 0], ["O", "8f", 0, 0.27, 0.6089], ["O", "8g", 0.1598, 0.4022, 0.25]], "relaxed_in": "r²SCAN", "starting_structure": "a measured one from the Crystallography Open Database"}, "ground_state": {"method": "r²SCAN", "program": "our DFT code", "energy_above_hull_meV_per_atom": 0, "magnetic_order": "none"}, "notes_on_the_results": {"notes": ["Aligned by the mean electrostatic potential, HSE06's valence-band top lies 0.54 eV below r²SCAN's, and its conduction-band bottom 0.34 eV above r²SCAN's, whose gap is 2.18 eV with the supercell's settings. These values leave out spin–orbit coupling, which hardly changes the ground state's gap. In compounds of Au, HSE06's gap may err either way, and the limits with it, which we haven't checked. The chemical potentials are bounded by the crystal's competing phases, calculated in our DFT code with r²SCAN at 0 K, and by O₂ at 1000 K and 1 bar, with free energies from CODATA and the NIST-JANAF tables. Any lower form of its own formula is ignored.", "p-type limit: −0.24 eV, counted from the valence-band top into the gap, and so inside the band. Only with the Fermi level there would the O vacancy (2+) cost nothing. In a gap this wide, the error in that edge leaves it open whether p-type doping is hindered. This is in the growth that favours p-type doping most, with chemical potentials, counted from the elements at 0 K, of −0.08 eV for Ag, −4.44 eV for Ba, −0.65 eV for Au and −1.10 eV for O, in equilibrium with O₂ gas at 1000 K and 1 bar, solid Ba₂AgO₃ (structure by analogy) and solid Ba₉Au₂O₁₂ from the Materials Project.", "In that growth, with the Fermi level at the valence-band top, the formation energies, in the order in which the donors would pin it, are 0.48 eV for the O vacancy (2+), 0.82 eV for Ba on Ag (+), 4.40 eV for Ba on O (4+), 1.46 eV for the O vacancy (+, spin 1/2), 4.47 eV for Ba on O (3+, spin 1/2), 1.60 eV for interstitial Ag (+), 4.20 eV for interstitial Ba (2+), 2.18 eV for interstitial Au (+), 5.24 eV for Ba on O (2+), 2.88 eV for Ag on O (+), 2.97 eV for Au on O (+), 4.03 eV for Au on Ba (+), 4.07 eV for O on Au (+), 4.81 eV for O on Ba (+, spin 1/2) and 6.08 eV for interstitial Ba (+, spin 1/2). Around the O vacancy (2+), its nearest Ag (at first 2.12 Å away) moves about 0.1 Å outwards, and its nearest Ba (at first 2.58 Å away) moves about 0.05 Å outwards.", "n-type limit: 0.91 eV, counted from the conduction-band bottom into the gap. With the Fermi level there, the Ag vacancy (−) costs nothing. This is in the growth that favours n-type doping most, with chemical potentials, counted from the elements at 0 K, of 0.00 eV for Ag, −4.28 eV for Ba, −0.17 eV for Au and −1.30 eV for O, in equilibrium with elemental Ag, solid Ba₉Au₂O₁₂ from the Materials Project and solid Ag₄Au₃ from Alexandria.", "In that growth, with the Fermi level at the conduction-band bottom, the formation energies, in the order in which the acceptors would pin it, are −0.91 eV for the Ag vacancy (−), −1.81 eV for the Ba vacancy (2−), −0.87 eV for Ag on Au (−, spin 1/2), −1.54 eV for Ag on Au (2−), −2.11 eV for O on Ag (3−), −2.09 eV for the Au vacancy (3−), −1.30 eV for interstitial O (2−), −1.05 eV for O on Ag (2−, spin 1/2), −0.46 eV for interstitial O (−, spin 1/2), −2.25 eV for O on Au (5−), −0.65 eV for the Au vacancy (2−, spin 1/2), −0.79 eV for O on Au (3−), −0.25 eV for Ag on Ba (−), −0.98 eV for O on Ba (4−), −0.25 eV for O on Ba (2−), −0.30 eV for O on Ba (3−, spin 1/2), 0.08 eV for O on Ag (−), 0.54 eV for O on Au (2−, spin 1/2), 1.69 eV for Ag on O (4−, spin 1/2), 2.08 eV for Ag on O (3−), 2.09 eV for Au on O (3−), 0.77 eV for Au on Ba (−), 2.67 eV for Au on O (2−, spin 1/2), 5.97 eV for Ba on O (4−), 1.64 eV for Ba on Au (−), 2.28 eV for O on Au (−), 2.49 eV for O on Ba (−, spin 1/2), 6.11 eV for Ba on O (2−), 3.66 eV for Au on O (−), 4.26 eV for Ag on O (−) and 7.49 eV for Ba on O (−, spin 1/2). For a lower form of Ba on O (4−), Ba on O (3−) and Ba on O (5−) there is only a rough estimate from PBEsol, by which each would pin the Fermi level later. Around the Ag vacancy (−), its 4 nearest O (at first 2.12 to 2.48 Å away) move by up to 0.2 Å outwards.", "Interstitial Au (3+), interstitial Au (2+), O on Ag (+), O on Ba (2+), O on Au (3+), O on Au (2+), Ag on O (3+), Ag on O (2+), Ba on Ag (2+), Au on O (3+), Au on O (2+), Au on Ag (2+), Au on Ag (+) and the Ba vacancy (−) are left out, since each doesn't hold that charge here, and takes electrons from the valence band or from distant atoms. O on Au (4−) and Ag on O (2−) are left out, since each doesn't hold that charge here, and gives electrons to the conduction band or to distant atoms. Whether a defect holds a charge was tested only in PBEsol or r²SCAN, so a state that is left out might be held with the Fermi level between r²SCAN's band edge and HSE06's. The p-type limit lies beyond r²SCAN's own band edge, so such a state could pin the Fermi level sooner. One of the runs for O on Ba (4−) gave no usable energy, so a cheaper form may have been missed. A hole or an electron in a wide orbital that is made of a band's own states is taken to move with that band's edge from r²SCAN to HSE06. The formation energies above include that change, which is 1.08 eV for O on Ba (+, spin 1/2), 1.08 eV for O on Au (+), 1.08 eV for Au on Ba (+) and 0.54 eV for O on Ba (−, spin 1/2)."]}, "run_times": {"this_property": ["Our DFT code, r²SCAN single point (24 atoms, 24 k-points): 23 s on 4 vCPUs (AMD EPYC).", "Our DFT code, HSE06 single point with band energies (24 atoms, 24 k-points, bands at 5 k-points): 4.9 min on 16 vCPUs (AMD EPYC).", "Our DFT code, r²SCAN single point with band energies (24 atoms, 75 k-points, bands at 4 k-points): 11 s on 16 vCPUs (AMD EPYC).", "Our DFT code, r²SCAN DFPT Γ-point phonons, permittivity and Born charges with their ground state (24 atoms, 40 k-points, further k-points of its own for the field's response): 8.4 min on 16 vCPUs (Intel Xeon).", "pydefect, finite-size charge corrections, 198 runs: 2 to 4 s each on 4 vCPUs, summing to 9.3 min.", "Its runs, timed or not, include those on the perfect crystal, and any on an element, but not those behind its hull of competing phases."]}}